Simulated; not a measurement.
{"formula": "La2ZnIrO6", "space_group": "P2_1/c", "property": "Bader charges", "method": {"name": "r²SCAN, with Bader's analysis of the density", "program": "our DFT code", "known_error": "In our tests on over 100 crystals, our DFT code's and VASP's mean charges of an element differed by 0.01 e in the median, and by about 0.3 e at most, in perchlorates, where our DFT code's match a calculation with all the electrons."}, "notes": ["A Bader charge is not an oxidation state: in a salt it's usually smaller, and in an alloy it also counts how the atoms share the space.", "Our own script averages the atoms' charges, and gives any maximum of the density on a bond between two like atoms of a non-metal or metalloid to those atoms.", "The values leave out spin–orbit coupling.", "The remaining notes are on the crystal's structure and ground state.", "The ground state's two gaps alone don't show whether spin–orbit coupling has inverted the bands.", "The magnetic orders were compared without spin–orbit coupling, which is strong on Ir, and can change which is lowest.", "r²SCAN can choose the wrong magnetic order, or give one to a crystal that really has none."], "caution": "The crystal's structure or ground state is in some doubt; see the notes after the results.", "structure": {"cell": {"a": 5.592, "b": 5.72, "c": 9.633, "beta": 125.12}, "sites": [["La", "4e", 0.2349, 0.0521, 0.7487], ["Zn", "2a", 0, 0, 0], ["Ir", "2d", 0.5, 0, 0.5], ["O", "4e", 0.1552, 0.2053, 0.4515], ["O", "4e", 0.2586, 0.7132, 0.4544], ["O", "4e", 0.3429, 0.0192, 0.2543]], "relaxed_in": "r²SCAN", "starting_structure": "a calculated one from the Materials Project"}, "values": {"mean_charges_e": {"La": 2.16, "Zn": 1.38, "Ir": 1.68, "O": -1.23}, "mean_basin_volumes_Å3": {"La": 17.5, "Zn": 8.3, "Ir": 12.0, "O": 11.8}}, "ground_state": {"method": "r²SCAN", "program": "our DFT code", "energy_above_hull_meV_per_atom": 12, "magnetic_order": "ferromagnetic", "kind_of_order_is_decided_in_this_method": false}, "notes_on_the_results": {"notes": ["The remaining notes are on the crystal's structure and ground state.", "The magnetic order is undecided, since the lowest states are too close to rank with confidence.", "The gap depends on the order: in r²SCAN and on the same k-points, another state, with opposed spins and no net moment, has a gap that is 0.16 eV wider.", "Without a U, the gap in r²SCAN of a compound with moments on an open d shell can be several times too narrow."]}, "run_times": {"this_property": ["Our DFT code, r²SCAN single point with Bader charges (20 atoms, 160 k-points, spin-polarised): 42 s on 16 vCPUs (Intel Xeon)."]}}